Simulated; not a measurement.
{"series": "Ions by the loss of NEt from Ta(NEt)X3, in the gas", "what_changes": "the ligand X", "about": "These values are gathered from the members' own records, and the series may have further members that aren't given here. A pair of members is compared in the methods that have both. The methods disagree on it if two put it in opposite orders, each by more than any stated margin, and it's otherwise too close to tell if one is within that margin. Signs are counted likewise. A percentage is null where the mean size is within the margin. Agreement between methods doesn't show that they're right.", "quantities": [{"quantity": "the threshold at 0 K of dissociative attachment, with the electron on what is lost, in eV", "methods_and_checks": ["A threshold is the least energy that an electron has to bring for the parts at rest, with no barrier or resonance calculated, and a negative one means that the step gives out energy. Single points in PySCF, in a triple-zeta basis with diffuse functions (quadruple zeta for CCSD(T)), on ωB97X-D3(BJ) structures, with a shared spin–orbit shift and, unless the value is vertical, zero-point energy. A member may never have been made. Each ion has the lowest form that any start reached. Other isomers weren't searched for, and may lie lower. Thresholds of attachment aren't checked against measurements."], "members": [{"member": "e⁻ + Ta(NEt)H3 → TaH3 + NEt⁻ (X = H)", "note": "In the reference determinant of CCSD(T), NEt⁻ is a mixture of spins (⟨S²⟩ is 1.16, against 0.75 for a pure doublet), which makes CCSD(T) less sure.", "ωB97M-V": 6.22, "PBE0-D3(BJ)": 6.21, "r²SCAN-D4": 6.14, "B2GP-PLYP-D3(BJ)": 6.68, "CCSD(T)": 6.53}, {"member": "e⁻ + Ta(NEt)F3 → TaF3 + NEt⁻ (X = F)", "note": "In the reference determinant of CCSD(T), NEt⁻ is a mixture of spins (⟨S²⟩ is 1.16, against 0.75 for a pure doublet), which makes CCSD(T) less sure.", "ωB97M-V": 5.41, "PBE0-D3(BJ)": 5.6, "r²SCAN-D4": 5.56, "B2GP-PLYP-D3(BJ)": 5.83, "CCSD(T)": 5.65}, {"member": "e⁻ + Ta(NEt)Cl3 → TaCl3 + NEt⁻ (X = Cl)", "note": "The methods disagree on the spin of TaCl3: the triplet is lower in PBE0-D3(BJ), by up to 0.03 eV. The relaxed TaCl3 is taken as the singlet in every method. ωB97M-V is 0.36 eV from CCSD(T) for this value, so the main value is unsure. Its own record has more doubts.", "ωB97M-V": 5.72, "PBE0-D3(BJ)": 5.87, "r²SCAN-D4": 5.75, "B2GP-PLYP-D3(BJ)": 6.29, "CCSD(T)": 6.09}, {"member": "e⁻ + Ta(NEt)Br3 → TaBr3 + NEt⁻ (X = Br)", "note": "The singlet of TaBr3 lies too close to its triplet to be sure of its spin. In the reference determinant of CCSD(T), NEt⁻ is a mixture of spins (⟨S²⟩ is 1.16, against 0.75 for a pure doublet), which makes CCSD(T) less sure.", "ωB97M-V": 5.92, "PBE0-D3(BJ)": 5.95, "r²SCAN-D4": 5.88, "B2GP-PLYP-D3(BJ)": 6.49, "CCSD(T)": 6.27}, {"member": "e⁻ + Ta(NEt)I3 → TaI3 + NEt⁻ (X = I)", "note": "The singlet of TaI3 lies too close to its triplet to be sure of its spin. In the reference determinant of CCSD(T), NEt⁻ is a mixture of spins (⟨S²⟩ is 1.16, against 0.75 for a pure doublet), which makes CCSD(T) less sure.", "ωB97M-V": 5.94, "PBE0-D3(BJ)": 5.98, "r²SCAN-D4": 5.88, "B2GP-PLYP-D3(BJ)": 6.56, "CCSD(T)": 6.27}], "agreement": {"margin": 0.05, "all methods": {"on_each_member's_sign": {"agree": 5, "disagree": 0}, "on_each_pair's_order": {"agree": 9, "disagree": 0, "too_close_to_tell": 1}}, "PBE0-D3(BJ) against ωB97M-V": {"on_each_member's_sign": {"agree": 5, "disagree": 0}, "on_each_pair's_order": {"agree": 9, "disagree": 0, "too_close_to_tell": 1}, "mean_difference": 0.08, "mean_absolute_difference_as_percent_of_the_mean_size": 1.4, "mean_absolute_difference_in_changes_between_members_as_percent_of_their_mean_size": 28.3}, "r²SCAN-D4 against ωB97M-V": {"on_each_member's_sign": {"agree": 5, "disagree": 0}, "on_each_pair's_order": {"agree": 9, "disagree": 0, "too_close_to_tell": 1}, "mean_difference": 0.0, "mean_absolute_difference_as_percent_of_the_mean_size": 1.2, "mean_absolute_difference_in_changes_between_members_as_percent_of_their_mean_size": 29.9}, "B2GP-PLYP-D3(BJ) against ωB97M-V": {"on_each_member's_sign": {"agree": 5, "disagree": 0}, "on_each_pair's_order": {"agree": 9, "disagree": 0, "too_close_to_tell": 1}, "mean_difference": 0.528, "mean_absolute_difference_as_percent_of_the_mean_size": 9.0, "mean_absolute_difference_in_changes_between_members_as_percent_of_their_mean_size": 27.7}, "CCSD(T) against ωB97M-V": {"on_each_member's_sign": {"agree": 5, "disagree": 0}, "on_each_pair's_order": {"agree": 9, "disagree": 0, "too_close_to_tell": 1}, "mean_difference": 0.32, "mean_absolute_difference_as_percent_of_the_mean_size": 5.5, "mean_absolute_difference_in_changes_between_members_as_percent_of_their_mean_size": 16.3}}}, {"quantity": "the threshold at 0 K of dissociative ionisation, in eV", "methods_and_checks": ["A threshold is the least energy that an electron has to bring for the parts at rest, with no barrier or resonance calculated, and a negative one means that the step gives out energy. Single points in PySCF, in a triple-zeta basis with diffuse functions (quadruple zeta for CCSD(T)), on ωB97X-D3(BJ) structures, with a shared spin–orbit shift and, unless the value is vertical, zero-point energy. A member may never have been made. Each ion has the lowest form that any start reached. Other isomers weren't searched for, and may lie lower. The check that follows covers only the members that are marked as within it. On 16 measured thresholds of dissociative ionisation (of halomethanes, three hydrides and three carbonyls), ωB97M-V is off by a mean of 0.25 eV (2.1%), which passes the limit of 3% that was set beforehand, as do its trends."], "members": [{"member": "e⁻ + Ta(NEt)H3 → TaH3⁺ + NEt + 2 e⁻ (X = H)", "ωB97M-V": 14.18, "PBE0-D3(BJ)": 14.2, "r²SCAN-D4": 14.25, "B2GP-PLYP-D3(BJ)": 14.59, "CCSD(T)": 14.5}, {"member": "e⁻ + Ta(NEt)F3 → TaF3⁺ + NEt + 2 e⁻ (X = F)", "ωB97M-V": 13.91, "PBE0-D3(BJ)": 13.89, "r²SCAN-D4": 13.83, "B2GP-PLYP-D3(BJ)": 14.22, "CCSD(T)": 14.13}, {"member": "e⁻ + Ta(NEt)Cl3 → TaCl3⁺ + NEt + 2 e⁻ (X = Cl)", "ωB97M-V": 13.63, "PBE0-D3(BJ)": 13.59, "r²SCAN-D4": 13.52, "B2GP-PLYP-D3(BJ)": 14.0, "CCSD(T)": 13.89}, {"member": "e⁻ + Ta(NEt)I3 → TaI3⁺ + NEt + 2 e⁻ (X = I)", "ωB97M-V": 13.31, "PBE0-D3(BJ)": 13.17, "r²SCAN-D4": 13.08, "B2GP-PLYP-D3(BJ)": 13.54, "CCSD(T)": 13.4}], "agreement": {"margin": 0.05, "all methods": {"on_each_member's_sign": {"agree": 4, "disagree": 0}, "on_each_pair's_order": {"agree": 6, "disagree": 0}}, "PBE0-D3(BJ) against ωB97M-V": {"on_each_member's_sign": {"agree": 4, "disagree": 0}, "on_each_pair's_order": {"agree": 6, "disagree": 0}, "mean_difference": -0.045, "mean_absolute_difference_as_percent_of_the_mean_size": 0.4, "mean_absolute_difference_in_changes_between_members_as_percent_of_their_mean_size": 17.3}, "r²SCAN-D4 against ωB97M-V": {"on_each_member's_sign": {"agree": 4, "disagree": 0}, "on_each_pair's_order": {"agree": 6, "disagree": 0}, "mean_difference": -0.0875, "mean_absolute_difference_as_percent_of_the_mean_size": 0.9, "mean_absolute_difference_in_changes_between_members_as_percent_of_their_mean_size": 32.2}, "B2GP-PLYP-D3(BJ) against ωB97M-V": {"on_each_member's_sign": {"agree": 4, "disagree": 0}, "on_each_pair's_order": {"agree": 6, "disagree": 0}, "mean_difference": 0.33, "mean_absolute_difference_as_percent_of_the_mean_size": 2.4, "mean_absolute_difference_in_changes_between_members_as_percent_of_their_mean_size": 20.8}, "CCSD(T) against ωB97M-V": {"on_each_member's_sign": {"agree": 4, "disagree": 0}, "on_each_pair's_order": {"agree": 6, "disagree": 0}, "mean_difference": 0.223, "mean_absolute_difference_as_percent_of_the_mean_size": 1.6, "mean_absolute_difference_in_changes_between_members_as_percent_of_their_mean_size": 25.3}}}, {"quantity": "the threshold at 0 K of dissociative attachment, with the electron on what remains, in eV", "methods_and_checks": ["A threshold is the least energy that an electron has to bring for the parts at rest, with no barrier or resonance calculated, and a negative one means that the step gives out energy. Single points in PySCF, in a triple-zeta basis with diffuse functions (quadruple zeta for CCSD(T)), on ωB97X-D3(BJ) structures, with a shared spin–orbit shift and, unless the value is vertical, zero-point energy. A member may never have been made. Each ion has the lowest form that any start reached. Other isomers weren't searched for, and may lie lower. Thresholds of attachment aren't checked against measurements."], "members": [{"member": "e⁻ + Ta(NEt)H3 → TaH3⁻ + NEt (X = H)", "ωB97M-V": 5.59, "PBE0-D3(BJ)": 5.47, "r²SCAN-D4": 5.45, "B2GP-PLYP-D3(BJ)": 6.12, "CCSD(T)": 5.88}, {"member": "e⁻ + Ta(NEt)F3 → TaF3⁻ + NEt (X = F)", "ωB97M-V": 4.93, "PBE0-D3(BJ)": 5.05, "r²SCAN-D4": 5.09, "B2GP-PLYP-D3(BJ)": 5.3, "CCSD(T)": 5.1}, {"member": "e⁻ + Ta(NEt)Cl3 → TaCl3⁻ + NEt (X = Cl)", "note": "The doublet of TaCl3⁻ lies too close to its quartet to be sure of its spin.", "ωB97M-V": 4.67, "PBE0-D3(BJ)": 4.65, "r²SCAN-D4": 4.75, "B2GP-PLYP-D3(BJ)": 5.26, "CCSD(T)": 5.0}, {"member": "e⁻ + Ta(NEt)I3 → TaI3⁻ + NEt (X = I)", "note": "ωB97M-V is 0.42 eV from CCSD(T) for this value, so the main value is unsure. CCSD(T) is unsure, since its triples move it by 0.66 eV for this value. Its own record has more doubts.", "ωB97M-V": 4.12, "PBE0-D3(BJ)": 4.21, "r²SCAN-D4": 4.27, "B2GP-PLYP-D3(BJ)": 4.95, "CCSD(T)": 4.54}], "agreement": {"margin": 0.05, "all methods": {"on_each_member's_sign": {"agree": 4, "disagree": 0}, "on_each_pair's_order": {"agree": 5, "disagree": 0, "too_close_to_tell": 1}}, "PBE0-D3(BJ) against ωB97M-V": {"on_each_member's_sign": {"agree": 4, "disagree": 0}, "on_each_pair's_order": {"agree": 6, "disagree": 0}, "mean_difference": 0.0175, "mean_absolute_difference_as_percent_of_the_mean_size": 1.8, "mean_absolute_difference_in_changes_between_members_as_percent_of_their_mean_size": 17.8}, "r²SCAN-D4 against ωB97M-V": {"on_each_member's_sign": {"agree": 4, "disagree": 0}, "on_each_pair's_order": {"agree": 6, "disagree": 0}, "mean_difference": 0.0625, "mean_absolute_difference_as_percent_of_the_mean_size": 2.7, "mean_absolute_difference_in_changes_between_members_as_percent_of_their_mean_size": 20.8}, "B2GP-PLYP-D3(BJ) against ωB97M-V": {"on_each_member's_sign": {"agree": 4, "disagree": 0}, "on_each_pair's_order": {"agree": 5, "disagree": 0, "too_close_to_tell": 1}, "mean_difference": 0.58, "mean_absolute_difference_as_percent_of_the_mean_size": 12.0, "mean_absolute_difference_in_changes_between_members_as_percent_of_their_mean_size": 30.8}, "CCSD(T) against ωB97M-V": {"on_each_member's_sign": {"agree": 4, "disagree": 0}, "on_each_pair's_order": {"agree": 6, "disagree": 0}, "mean_difference": 0.302, "mean_absolute_difference_as_percent_of_the_mean_size": 6.3, "mean_absolute_difference_in_changes_between_members_as_percent_of_their_mean_size": 16.9}}}]}